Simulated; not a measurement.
{"formula": "TlCdMnBr5", "space_group": "C2/c", "property": "electric field gradients and quadrupole couplings", "method": {"name": "r²SCAN+U+rVV10 (U = 1.7 eV on Mn)", "program": "dft", "known_error": "In our tests on 74 crystals, none a known magnet or with a U, 83 quadrupole couplings lay typically 10% from the measured ones, but small ones can be far off, and in four salts with nearly degenerate d orbitals Fe's Mössbauer splittings were mostly 1.6 to 3 times too large."}, "notes": ["The gradients are for atoms at rest. Vzz is the tensor's principal value of largest size. A coupling is the size of eQVzz/h, for the isotope's tabulated quadrupole moment Q (Stone, IAEA, INDC(NDS)-0833, 2021). A site's number counts its element's sites in the structure's order.", "Spin–orbit coupling is left out, which can move the gradients at and beside Tl. In our tests it moved some heavy elements' by next to nothing, and Bi's in Bi₂Se₃ by over half.", "We haven't compared a gradient at Tl with measurement, so the known error doesn't cover it.", "The gradients are those of the magnetic state, whose order, uneven filling of the orbitals or slight distortion can give a site a gradient or an asymmetry that the structure's symmetry forbids. Where it makes a site's atoms differ, the largest is given. An NQR line leaves out the hyperfine field of that order, which would split it.", "The remaining notes are on the crystal's structure and ground state.", "In our tests on five chlorides and bromides, the gap in r²SCAN with a U was up to 1.5 eV too narrow.", "r²SCAN+U+rVV10 can choose the wrong magnetic order, or give one to a crystal that really has none."], "caution": "Some of these results are doubtful; see the notes after them.", "structure": {"cell": {"a": 9.115, "b": 12.34, "c": 9.708, "beta": 110.95}, "sites": [["Tl", "4e", 0, 0.3524, 0.25], ["Cd", "4a", 0, 0, 0], ["Mn", "4e", 0, 0.681, 0.25], ["Br", "4e", 0, 0.0874, 0.25], ["Br", "8f", 0.126, 0.2037, 0.6116], ["Br", "8f", 0.1856, 0.4309, 0.9573]], "relaxed_in": "r²SCAN+U+rVV10 (U = 1.7 eV on Mn)", "starting_structure": "a calculated one from the Alexandria database"}, "values": {"sites": {"Tl": {"Vzz_1e21_V_per_m2": 11.8, "asymmetry": 0.23}, "Cd": {"Vzz_1e21_V_per_m2": -7.41, "asymmetry": 0.34}, "Mn": {"Vzz_1e21_V_per_m2": -1.65, "asymmetry": 0.69, "isotope": "55Mn", "quadrupole_coupling_size_MHz": 13.2, "highest_NQR_line_MHz": 3.67}, "Br1": {"Vzz_1e21_V_per_m2": 23.6, "asymmetry": 0.91, "Vzz_axis": "along c", "isotope": "79Br", "quadrupole_coupling_size_MHz": 176, "highest_NQR_line_MHz": 99.6}, "Br2": {"Vzz_1e21_V_per_m2": 14.9, "asymmetry": 0.67, "Vzz_axis": "at 28° to its shortest bond (to Mn)", "isotope": "79Br", "quadrupole_coupling_size_MHz": 111, "highest_NQR_line_MHz": 59.7}, "Br3": {"Vzz_1e21_V_per_m2": 15.8, "asymmetry": 0.41, "Vzz_axis": "at 21° to its shortest bond (to Mn)", "isotope": "79Br", "quadrupole_coupling_size_MHz": 118, "highest_NQR_line_MHz": 60.5}}}, "ground_state": {"method": "r²SCAN+U+rVV10", "program": "dft", "energy_above_hull_meV_per_atom": 71, "magnetic_order": "antiferromagnetic"}, "notes_on_the_results": {"notes": ["By Löwdin's projections, Br1's p orbital along the axis of Vzz holds 1.77 electrons, and the two across it 1.91 each on average; Br2's p orbital along the axis of Vzz holds 1.80 electrons, and the two across it 1.88 each on average; Br3's p orbital along the axis of Vzz holds 1.80 electrons, and the two across it 1.89 each on average. These counts move charge from anions to cations, so they compare only between sites with like neighbours, and to about 0.03 electron. In our tests an imbalance of under 0.2 electron followed the gradient poorly.", "Where the asymmetry is near 1, Vzz's sign and axis say little."]}, "run_times": {"this_property": ["r²SCAN+U+rVV10 single point with electric field gradients (32 atoms, 48 k-points, spin-polarised): 2.1 min on 16 vCPUs (Intel Xeon).", "r²SCAN+U+rVV10 single point (32 atoms, 48 k-points, spin-polarised): 4.2 min on 16 vCPUs (Intel Xeon).", "Together these used 1.7 vCPU-hours."]}}